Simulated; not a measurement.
{"formula": "CuNb2Te4", "space_group": "C2/m", "property": "relaxed structure and formation energy", "method": {"name": "r²SCAN", "program": "dft", "known_error": "On compounds other than oxides and halides in our tests, it missed measured formation enthalpies by 0.06 eV per atom and volumes by 1.6% on average. Its competing phases and elements may have used any of our builds. Put on one zero, their energies agreed within 0.13 meV per atom in nine of ten, but about one magnetic run in fifty ended in another state."}, "notes": ["A learned potential took the relaxation's first steps, and DFT finished it. No distortion of lower symmetry was looked for, except any that an order of spins or orbitals brings, so the crystal may be unstable against one.", "The values with spin–orbit coupling rest on a further run, with no atom moved. All the others leave it out.", "The hull is built from a list of measured and predicted phases of these elements, in the same method. Most of those were relaxed by a learned potential and then loosely by DFT, which in a few left the potential's cell as it was.", "In our tests the cohesive energies of 22 transition metals missed by 0.4 eV per atom on average, and a compound carries its elements' errors in proportion.", "The states at the Fermi level are averaged over about 0.1 eV.", "A label such as Te1 counts that element's sites, in the structure's order.", "The formation energy is relative to fcc Cu, bcc Nb and trigonal Te."], "caution": "Some of these results are doubtful; see the notes after them.", "values": {"formation_energy_eV_per_atom": -0.402, "energy_above_hull_meV_per_atom": 77, "cohesive_energy_eV_per_atom": 4.09, "band_gap_eV": 0.0, "states_at_fermi_level_per_eV_per_atom": 0.48, "unenhanced_sommerfeld_coefficient_mJ_per_K2_per_mol_of_atoms": 1.14, "density_g_per_cm3": 7.54, "volume_Å3_per_atom": 23.91, "magnetic_order": "none", "formation_energy_with_spin_orbit_eV_per_atom": -0.397, "band_gap_with_spin_orbit_eV": 0.0, "states_at_fermi_level_with_spin_orbit_per_eV_per_atom": 0.5, "dimensions_of_bonding": 3, "is_polar": false, "nearest_neighbours_Å": {"Cu–Te": 2.61, "Nb–Te": 2.76}, "neighbours": {"Cu": "6 Te (2 at 2.61 and 4 at 2.90 Å) [CuTe₆ octahedron, uneven bonds, angles 79 to 101°]", "Nb": "6 Te at 2.76 to 3.01 Å and 2 Nb at 3.09 Å [NbTe₆ octahedron, angles 75 to 112°]", "Te1": "1 Cu at 2.61 Å and 3 Nb (2 at 2.76 and 1 at 2.78 Å)", "Te2": "3 Nb (2 at 2.89 and 1 at 3.01 Å) and 2 Cu at 2.90 Å"}, "shortest_distances_of_other_pairs_Å": {"Cu–Nb": 3.44, "Cu–Cu": 3.71}, "lowest_mixture_of_other_formulas": [{"formula": "Cu3NbTe4", "space_group": "P-43m", "share_of_atoms": 0.381, "formation_energy_eV_per_atom": -0.358, "structure_is_from": "the Materials Project"}, {"formula": "Nb3Te4", "space_group": "P6_3/m", "share_of_atoms": 0.333, "formation_energy_eV_per_atom": -0.559, "structure_is_from": "the Materials Project"}, {"formula": "NbTe2", "space_group": "P6_3/mmc", "share_of_atoms": 0.286, "formation_energy_eV_per_atom": -0.546, "structure_is_by_analogy": true}], "energy_above_that_mixture_meV_per_atom": 77}, "structure": {"cell": {"a": 14.921, "b": 3.706, "c": 6.759, "beta": 116.43}, "sites": [["Cu", "2a", 0, 0, 0], ["Nb", "4i", 0.2553, 0, 0.1877], ["Te", "4i", 0.0988, 0, 0.7633], ["Te", "4i", 0.3582, 0, 0.6853]], "relaxed_in": "r²SCAN", "before_relaxation": {"source": "a calculated one from the Alexandria database", "space_group": "C2/m", "cell": {"a": 14.946, "b": 3.693, "c": 6.804, "beta": 116.57}, "sites": [["Cu", "2a", 0, 0, 0], ["Nb", "4i", 0.2549, 0, 0.1871], ["Te", "4i", 0.0974, 0, 0.761], ["Te", "4i", 0.3572, 0, 0.6815]]}}, "notes_on_the_results": {"notes": ["Through its 6 Te, Cu shares faces with 2 Nb, edges with 2 Cu, and corners with 12 Nb. Through its 6 Te, Nb shares a face with 1 Cu, edges with 6 Nb, and corners with 6 Cu.", "Another structure of this formula, one from the Materials Project in space group Pm, lies 43 meV per atom below the crystal. That structure has a formation energy of −0.445 eV per atom and 24.9 Å³ per atom, and is listed with 7 atoms in its primitive cell. On its own mesh of k-points, that structure's gap is zero in r²SCAN.", "The NbTe₂ in the mixture lies 8 meV per atom below a measured form, which is in space group C2/m (COD 2310357).", "No lower state came from starting with parallel or opposed spins."]}, "run_times": {"relaxation_and_ground_state": ["The learned potential PET-MAD, first guess at the structure, which DFT may not use (7 atoms): 11 s on 4 vCPUs (AMD EPYC).", "r²SCAN single point, 9 runs (7 atoms): from 18 s (192 k-points, light settings) to 45 s (512 k-points) on 4 vCPUs (Intel Xeon), summing to 4.5 min.", "r²SCAN single point, 4 runs (14 atoms, spin-polarised, light settings): from 17 s to 26 s (both of those: 96 k-points) on 16 vCPUs, summing to 82 s.", "r²SCAN relaxation, 2 runs (7 atoms): 18 s (240 k-points, 7 steps) and 26 s (512 k-points, 6 steps) on 16 vCPUs (Intel Xeon).", "r²SCAN single point with band energies (7 atoms, 288 k-points, bands at 372 k-points): 20 s on 16 vCPUs (Intel Xeon).", "r²SCAN single point with density of states (7 atoms, 135 k-points, 1,080-point k-mesh for the density of states): 10 s on 16 vCPUs (Intel Xeon).", "r²SCAN+SOC single point with density of states (7 atoms, 135 k-points, 1,080-point k-mesh for the density of states): 37 s on 16 vCPUs (Intel Xeon).", "Together these used 70 vCPU-minutes."]}}